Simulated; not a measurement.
{"formula": "RhPt12Sb3", "space_group": "P4/mmm", "property": "Mössbauer parameters", "of": {"nucleus": "121Sb"}, "method": {"name": "r²SCAN", "program": "dft", "known_error": "In our tests its isomer shifts missed 16 measured ones by 0.5 mm/s on average, and its quadrupole couplings missed 83 measured ones of various elements, three of them Sb's, by 10% in the median."}, "notes": ["The parameters are for atoms at rest. Velocities are for the γ ray of 37.13 keV. The coupling is eQVzz, for the ground level's tabulated quadrupole moment Q of −543 mb (Stone, IAEA, INDC(NDS)-0833, 2021). A site's number counts its element's sites in the structure's order.", "The hyperfine field rests on the calculated magnetic order, leaves out its orbital and dipolar parts, and isn't given as a value. At Sb in Pd₂MnSb it was 15% too large (Phys. Rev. C 13, OSTI 7362589).", "The isomer shift is against InSb, from the density at the nucleus by a straight line that is fitted to the measured shifts of 16 sites. In our tests that line put InSb itself at +0.47 mm/s, and not at zero. How well it ranks similar crystals hasn't been tested.", "Spin–orbit coupling is left out, which can move the gradients at and beside Pt and Sb. In our tests it moved some heavy elements' by next to nothing, and Bi's in Bi₂Se₃ by over half.", "The gradients are those of the magnetic state, whose order, uneven filling of the orbitals or slight distortion can give a site a gradient or an asymmetry that the structure's symmetry forbids.", "The remaining notes are on the crystal's structure and ground state.", "The magnetic orders were compared without spin–orbit coupling, which is strong on Rh, and can change which is lowest.", "r²SCAN can give a metal moments that are too large, or that the real one lacks, and can choose the wrong order."], "caution": "The crystal's structure or ground state is in some doubt; see the notes after the results.", "structure": {"cell": {"a": 3.973, "c": 16.558}, "sites": [["Rh", "1a", 0, 0, 0], ["Pt", "1c", 0.5, 0.5, 0], ["Pt", "1d", 0.5, 0.5, 0.5], ["Pt", "2h", 0.5, 0.5, 0.2584], ["Pt", "4i", 0, 0.5, 0.1183], ["Pt", "4i", 0, 0.5, 0.3777], ["Sb", "1b", 0, 0, 0.5], ["Sb", "2g", 0, 0, 0.2318]], "relaxed_in": "r²SCAN", "starting_structure": "a calculated one from the Alexandria database"}, "values": {"sites": {"Sb1": {"isomer_shift_mm_per_s": 0.91, "quadrupole_coupling_mm_per_s": -0.81, "Vzz_1e21_V_per_m2": 1.84, "asymmetry": 0, "Vzz_axis": "along c", "contact_hyperfine_field_T": null}, "Sb2": {"isomer_shift_mm_per_s": 0.64, "quadrupole_coupling_mm_per_s": 1.26, "Vzz_1e21_V_per_m2": -2.86, "asymmetry": 0, "Vzz_axis": "along c", "contact_hyperfine_field_T": null}}, "mean_isomer_shift_mm_per_s": 0.73}, "ground_state": {"method": "r²SCAN", "program": "dft", "energy_above_hull_meV_per_atom": 100, "magnetic_order": "ferromagnetic", "kind_of_order_is_decided_in_this_method": false}, "notes_on_the_results": {"notes": ["At Sb1 the calculation gives a contact hyperfine field of −3.5 T, counted as positive along the crystal's net spin moment.", "At Sb2 the calculation gives a contact hyperfine field of +9.1 T, counted as positive along the crystal's net spin moment.", "By Löwdin's projections, Sb1's valence shell holds 1.66 s and 3.02 p electrons, of which the p orbital along the axis of Vzz holds 1.00 electrons, and the two across it 1.01 each on average; Sb2's valence shell holds 1.67 s and 3.15 p electrons, of which the p orbital along the axis of Vzz holds 1.08 electrons, and the two across it 1.04 each on average. These counts move charge from anions to cations, so they compare only between sites with like neighbours, and to about 0.03 electron. In our tests an imbalance of under 0.2 electron followed the gradient poorly. In a few test crystals an s electron was worth about −19 mm/s of shift, and a p electron +1.", "The remaining notes are on the crystal's structure and ground state.", "The magnetic order is undecided, since the lowest states are too close to rank with confidence."]}, "run_times": {"this_property": ["r²SCAN single point with electric field gradients, 2 runs (16 atoms, spin-polarised): 60 s (324 k-points) and 3.8 min (768 k-points) on 16 vCPUs (Intel Xeon).", "r²SCAN single point (16 atoms, 800 k-points, spin-polarised): 85 s on 16 vCPUs (AMD EPYC).", "Together these used 1.7 vCPU-hours."]}}